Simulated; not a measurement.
{"formula": "Ca3InO", "space_group": "Pm-3m", "property": "electron–phonon coupling and superconductivity", "method": {"name": "An attempt at harmonic phonons and their coupling to the electrons by linear response in r²SCAN, without spin–orbit coupling, and then at the isotropic Eliashberg equations, with an assumed μ* of 0.13, the conventional value (arXiv:cond-mat/9604124), which we take at the phonons' root mean square energy", "program": "dft", "known_error": "In our tests on 39 superconductors it gave 0.3 to 5.5 times the measured transition temperature, and typically 1.3 times, on 20 its λ was typically 1.5 times the value inferred from experiment, and a few metals that hardly superconduct, or don't, got transitions of up to 12 K."}, "notes": ["The DFT code relaxed the crystal again in r²SCAN, where its volume is the same. Linear response gave its harmonic phonons and their coupling to the electrons, on a mesh that stands for a supercell 15 Å wide. The electrons' smearing of 0.4 eV, with which the phonons were calculated, can hide a weak charge-density wave. For the sums over the Fermi surface, the phonons and their coupling were interpolated onto a much denser mesh."], "caution": "Some of these results are doubtful; see the notes after them.", "values": {"electron_phonon_coupling_lambda": null, "superconducting_temperature_K": null}, "structure": {"cell": {"a": 4.86}, "sites": [["Ca", "3c", 0, 0.5, 0.5], ["In", "1a", 0, 0, 0], ["O", "1b", 0.5, 0.5, 0.5]], "relaxed_in": "r²SCAN", "starting_structure": "a calculated one, made by putting other elements into a structure from the Materials Project or the Crystallography Open Database and relaxing it with the learned potential PET-OMat"}, "ground_state": {"method": "r²SCAN", "program": "dft", "energy_above_hull_meV_per_atom": 0, "magnetic_order": "ferromagnetic", "kind_of_order_is_decided_in_this_method": false}, "notes_on_the_results": {"notes": ["No value is given. The ground state has moments, which a run in PBEsol didn't keep, and this calculation is of the crystal without them.", "The run's numbers follow all the same. They may be far off.", "Coupling: λ = 0.39, with 0.83 states per eV per atom at r²SCAN's Fermi level. The density of states is averaged over much less than 0.1 eV, and a mean over that range differs from it. The phonons that couple have a logarithmic mean of 13.4 meV and a root mean square of 19.8 meV, so λ⟨ω²⟩ = 154 meV². That product goes inversely as the mass of the atoms that move, so it weighs light atoms most, and compares the strength of scattering only between crystals of like masses. The highest phonon is 40.7 meV.", "Phonons under 14.6 meV give half of λ. By wavevector, the 36% of the zone that couples most strongly gives half. The three lowest of the 15 branches give 43%. By the atoms that move, Ca gives 0.22, In gives 0.13 and O gives 0.04.", "Transition: the isotropic Eliashberg equations give 0.19 K with an assumed repulsion of μ* = 0.13 at the phonons' root mean square energy, 0.47 K with 0.10 and none down to 0.1 K with 0.16. McMillan's formula gives 0.24 K, and Allen and Dynes's 0.25 K.", "The anisotropic equations, which let the gap vary over the Fermi surface as it can in a clean crystal, and follow the density of states away from the Fermi level, give 0.25 K. At a quarter of that temperature, the middle 90% of the states at the Fermi level have gaps of 0.031 to 0.049 meV, a spread of 48% of their mean. With a transition under 1 K, that spread is unsure, and isn't among the values.", "The coupling makes the electrons 1 + λ = 1.39 times as heavy, and with that their heat capacity over the temperature is γ = 13.60 mJ/(mol K²) per formula unit. The bands alone give a plasma energy of E = 3.8 eV and a Fermi speed of v = 0.39 × 10⁶ m/s, in the mean over directions. Without defects, the London penetration depth is then ħc√(1 + λ)/E = 61 nm. Mitrović's fit gives a superconducting gap of Δ = 0.0282 meV for the isotropic transition, and so a coherence length of ħv/(πΔ(1 + λ)) = 2110 nm.", "With an eighth of the points on the mesh for the Fermi surface, λ comes out 1% higher, and the transition within 0.1 K. The full mesh's density of states is within 3% of the converged one. The phonons' own mesh wasn't refined. The phonons were calculated directly at none of the wavevectors that would double the primitive cell, so an instability there could be missed.", "The Fermi level lies on a narrow peak, where the density of states is 46% above its mean over about 0.2 eV either way. The smeared phonons don't feel that peak, and scattering would wash it out, so λ may be too high.", "The remaining notes are on the crystal's structure and ground state.", "The magnetic order is undecided, since a rougher run with opposed spins, which are slight within the atomic spheres, ended near or below parallel spins and wasn't followed up. DFT often gives a metal weak moments that the real one lacks, so this one's may not be real."]}, "run_times": {"this_property": ["r²SCAN single point, 2 runs (5 atoms): 4 s (5×5×5 k-mesh) and 5 s (686 k-points) on 4 vCPUs (Intel Xeon 6975P-C).", "r²SCAN relaxation (5 atoms, 500 k-points, 4 steps): 6 s on 4 vCPUs (Intel Xeon Platinum 8488C).", "r²SCAN DFPT electron–phonon coupling with its ground state, Boltzmann resistivity and Eliashberg equations (5 atoms, 6×6×6 k-mesh, 3×3×3 q-mesh, 18×18×18 fine k- and q-mesh): 7.9 min on 16 vCPUs (Intel Xeon).", "Together these used 2.1 vCPU-hours."]}}